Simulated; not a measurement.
{"formula": "BaPdPtSn2", "space_group": "I-4m2", "property": "Mössbauer parameters", "of": {"nucleus": "119Sn"}, "method": {"name": "r²SCAN", "program": "dft", "known_error": "In our tests its isomer shifts missed 27 measured ones by 0.12 mm/s on average, and its splittings were typically a quarter off, and too large for tin(II)."}, "notes": ["The parameters are for atoms at rest. Velocities are for the γ ray of 23.87 keV. The splitting has the sign of eQVzz, for the excited level's tabulated quadrupole moment Q of −132 mb (Stone, IAEA, INDC(NDS)-0833, 2021).", "The isomer shift is against CaSnO₃ or SnO₂, from the density at the nucleus by a straight line that is fitted to the measured shifts of 27 sites. How well it ranks similar crystals hasn't been tested.", "Spin–orbit coupling is left out, which can move the gradients at and beside Pt and Sn. In our tests it moved some heavy elements' by next to nothing, and Bi's in Bi₂Se₃ by over half."], "caution": "The crystal's structure or ground state is in some doubt; see the notes after the results.", "values": {"sites": {"Sn": {"isomer_shift_mm_per_s": 1.9, "quadrupole_splitting_mm_per_s": -0.9, "Vzz_1e21_V_per_m2": 10.7, "asymmetry": 0.25, "Vzz_axis": "along c"}}}, "structure": {"cell": {"a": 4.789, "c": 11.073}, "sites": [["Ba", "2a", 0, 0, 0], ["Pd", "2c", 0, 0.5, 0.25], ["Pt", "2d", 0, 0.5, 0.75], ["Sn", "4e", 0, 0, 0.3569]], "relaxed_in": "r²SCAN", "starting_structure": "a calculated one from the Alexandria database"}, "ground_state": {"method": "r²SCAN", "program": "dft", "energy_above_hull_meV_per_atom": 68, "magnetic_order": "none"}, "notes_on_the_results": {"notes": ["By Löwdin's projections, Sn's valence shell holds 1.42 s and 2.75 p electrons, of which the p orbital along the axis of Vzz holds 0.84 electrons, and the two across it 0.96 each on average. These counts move charge from anions to cations, so they compare only between sites with like neighbours, and to about 0.03 electron. In our tests an imbalance of under 0.2 electron followed the gradient poorly. In a few test crystals an s electron was worth about +3.6 mm/s of shift, and a p electron −0.4.", "The remaining notes are on the crystal's structure and ground state.", "The crystal lies 68 meV per atom above another structure of this formula, one built by analogy with a form of BaPtAuSn₂, in space group P4/nmm."]}, "run_times": {"this_property": ["r²SCAN single point with electric field gradients, 2 runs (5 atoms): 28 s (1,600 k-points) and 60 s (3,200 k-points) on 4 vCPUs.", "r²SCAN single point (5 atoms, 864 k-points): 16 s on 4 vCPUs (AMD EPYC).", "Together these used 6.9 vCPU-minutes."]}}